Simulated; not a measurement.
{"formula": "CaTiTaIr2", "space_group": "I-4m2", "property": "Mössbauer parameters", "of": {"nucleus": "193Ir"}, "method": {"name": "r²SCAN", "program": "dft", "known_error": "These runs use's own PAW data, which differ from the ground state's."}, "notes": ["Spin–orbit coupling is left out, which can move the gradients at and beside Ta and Ir. In our tests it moved some heavy elements' by next to nothing, and Bi's in Bi₂Se₃ by over half."], "structure": {"cell": {"a": 4.343, "c": 10.599}, "sites": [["Ca", "2a", 0, 0, 0], ["Ti", "2c", 0, 0.5, 0.25], ["Ta", "2d", 0, 0.5, 0.75], ["Ir", "4e", 0, 0, 0.3782]], "relaxed_in": "r²SCAN", "starting_structure": "a calculated one from the Open Quantum Materials Database"}, "values": {"sites": {"Ir": {"isomer_shift_mm_per_s": 2.93, "quadrupole_splitting_mm_per_s": -4.03, "Vzz_1e21_V_per_m2": -25.9, "asymmetry": 0.22, "Vzz_axis": "along c (towards a neighbouring Ir)"}}}, "ground_state": {"method": "r²SCAN", "program": "dft", "energy_above_hull_meV_per_atom": 0, "magnetic_order": "none"}, "notes_on_the_results": {"notes": ["The parameters are for atoms at rest. Velocities are for the γ ray of 73 keV. The splitting has the sign of eQVzz, for the ground level's tabulated quadrupole moment Q of +751 mb (Stone, IAEA, INDC(NDS)-0833, 2021).", "By Löwdin's projections in the DFT code, Ir's d orbitals hold 7.97 electrons, and dxy + dx²−y² − (dxz + dyz)/2 − dz² is +0.03, with z along the axis of Vzz. These counts move charge from anions to cations, so they compare only between sites with like neighbours, and to about 0.03 electron. A positive imbalance makes Vzz more positive, but uneven p orbitals, which aren't counted, often outweigh it.", "The isomer shift is against Ir metal, from the density at the nucleus by a straight line that is fitted to the measured shifts of 7 sites. So few sites make the known error itself unsure, and five of them are complex ions, which we calculated in salts of our own choice."]}, "run_times": {"this_property": ["r²SCAN single point with electric field gradients (5 atoms, 4,000 k-points): 56 s on 4 vCPUs (Intel Xeon).", "r²SCAN single point with electric field gradients on a coarser k-mesh as a check (5 atoms, 1,944 k-points): 71 s on 4 vCPUs (Intel Xeon).", "r²SCAN single point (5 atoms, 864 k-points): 19 s on 4 vCPUs (AMD EPYC).", "Together these used 9.7 vCPU-minutes."]}}